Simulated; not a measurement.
{"property": "hyperfine couplings of a paramagnetic defect, as ESR and ENDOR would see them", "host": "anatase TiO₂", "formula": "TiO2", "defect": "Co on a site of Ti", "symbol": "Co_Ti", "charge": 2, "spin_S": "3/2", "method": "Every coupling is calculated by DFT, and not measured, in the plane-wave PAW program VASP 6.6.1 (a patched build), with the tensors as in Szász, Hornos, Marsman and Gali (Phys. Rev. B 88, 075202). Each is under its method's name: the screened hybrid HSE06; DD-PBE0, an unscreened hybrid with a share of 1/ε∞ = 0.166 of exact exchange (with ε∞ from r²SCAN in our DFT code); the meta-GGA r²SCAN; or the GGA PBEsol. With less exact exchange a trapped carrier tends to spread further. The cell has 162 sites, on r²SCAN's lattice from our DFT code, with the Γ point alone, a cutoff of 400 eV and the PAW files Co_pv, O and Ti_sv. The starting structure and the spin came from an earlier search over sites, shapes and spins, in r²SCAN and HSE06 in our DFT code. HSE06 relaxed it at that spin, aiming at forces under 0.05 eV/Å. Each method was then made self-consistent at that one structure and spin, from HSE06's orbitals. The contact term includes VASP's perturbative term for the core's polarisation at Co, O and Ti, which VASP finds with a GGA's potential in every method. No zero-field splitting is given, since this method can't give one for spins on heavier atoms or on separate anions. The calculation is scalar-relativistic, with no spin–orbit coupling, and so has no g shift and no orbital term. It has no vibrations either. Nuclear spins, moments and abundances are from EasySpin's table, after Stone (IAEA INDC(NDS)-0658 and 0650).", "lab_check": "For transition-metal guests' own nuclei, the method missed its check against 28 measured couplings: HSE06's median error in a coupling's size was 39%, with 8 within 30%. DD-PBE0's was 39%, r²SCAN's 51% and PBEsol's 48%. Even the 16 d³ and d⁵ ions of V to Fe, which have little orbital moment, were all too small in size in HSE06, by 30 to 57%. The 5 d⁷ and d⁸ ions of Co, Ni and Cu, whose orbital term is left out, were all too large, by 15 to 216%. For nuclei other than transition-metal guests' own, the method passed its check against 73 measured couplings of 45 centres: HSE06's median error in a coupling's size was 7%, with 65 within 30%. DD-PBE0's was 7%, r²SCAN's 10% and PBEsol's 19%. HSE06's median error in 16 measured quadrupole couplings' sizes was 8%, and 58 of 71 centres had the point group of their source's model. Signs weren't checked, and many of the measured values were read from abstracts or from others' tables. Another 8 measured centres have no finished calculation.", "known_error": "In tests in HSE06 on a few centres, the largest coupling of the atom with the most spin changed by up to 7% in a cell twice as large (5 centres, in SiC, AlN, Si₃N₄ and HfO₂), by up to 3% with a higher cutoff and finer grids (9 centres), and by under 1% when relaxed further (10). In the first two of those tests, weaker couplings changed by up to 11% and 6%. All of those were at the Γ point. For five more centres in smaller cells of InGaZnO₄, In₂O₃ and ZnO, three of them at a mean-value point, the higher cutoff and finer grids changed none by over 4%. In narrower gaps the spin reaches further, and the errors are larger: for Se⁺ in Si, in PBEsol, 512 sites on a mesh changed the nearest Si's coupling by about 20%, and a weaker one by over a factor of two. Each PAW file was tested on a few small radicals or free ions, against all-electron X2C in PySCF in the same functional, with the coupling's operator by our own code. Each isotope below has VASP's error in a for the worst test with s-like spin, and for the worst with pure p or d spin, whose a comes from polarisation alone, where there was such a test. Those errors are percentages of the all-electron HSE06 value, and a positive one lies on the side away from zero. With p or d spin, much of r²SCAN's and PBEsol's difference from HSE06 in a is this error in the core's treatment, so b and the atoms' spins compare the functionals more fairly. The field gradients weren't tested in that way. Quadrupole couplings of B, Zn, Ga, Ge and In may be somewhat off. Searching 47 defects again, with three times the random moves, found a state that was over 0.1 eV lower at 5 of their 154 stable charges (3%), all in oxides.", "definitions": "Couplings are for H = S·A·I, with the state's whole spin S, and include the sign of the isotope's magnetic moment. The isotropic part a is the contact term. The axial part b is half of the dipolar principal value of largest size, so an axial tensor has a + 2b along its axis and a − b across it. At g = 2, 28.0 MHz splits a line by 1 mT. Vzz is the electric field gradient's principal value of largest size, and η is |Vxx − Vyy|/|Vzz|. In the methods other than HSE06, b and Vzz are from the principal values whose axes lie nearest to HSE06's. An atom's spin is the net spin, in electrons, of all the space that is nearer to it than to any other atom, so a vacancy's is shared among its neighbours. The parts by angular momentum are those within its PAW sphere, which misses much of a diffuse orbital and can take in some of a neighbour's. Places are in Å from the defect's middle. They and the axes are in the Cartesian frame of the primitive cell below. A small v is a vacancy.", "notes": ["The search met a lower state, at this charge or another, in which the host had rearranged further or another defect had formed. That state wasn't taken as a start.", "Another state, with Sz = 1/2, was relaxed too, and in HSE06 lies 0.09 eV above this one. That one has opposed spins, and so is a mixture of spin states, whose own energies usually lie further apart.", "In PBEsol the spin on its main atom has another shape than in HSE06, so the electronic state there is probably another one.", "Spin lies in the d shell of Co. Except in high-spin d⁵ and octahedral d³, the missing orbital term can change its couplings by up to a factor of three, or even their sign."], "structure_in_HSE06": {"in_words": "One Co lies on a 6-fold site of Ti, with 6 O at 1.76 to 1.93 Å.", "atoms_as_element_x_y_z_spin": ["Co 0.00 0.00 0.00 0.96", "O -0.06 0.08 -1.76 0.21", "O 1.78 0.00 0.18 0.90", "O 0.01 1.83 -0.11 0.86", "O -1.80 0.02 0.43 0.02", "O 0.01 -1.86 -0.34 -0.03", "O 0.08 -0.03 1.93 -0.03"]}, "spin_on_all_atoms_by_element": {"HSE06": {"Co": 0.96, "O": 2.1, "Ti": -0.06}, "DD-PBE0": {"Co": 1.02, "O": 2.04, "Ti": -0.06}, "r²SCAN": {"Co": 1.08, "O": 1.98, "Ti": -0.06}, "PBEsol": {"Co": 1.12, "O": 1.91, "Ti": -0.04}}, "isotopes": {"⁵⁹Co": {"I": "7/2", "γ/2π_MHz/T": 10.077, "Q_barn": 0.42, "natural_abundance_percent": 100.0, "tests_on_radicals": {"with pure d spin": {"all_electron_a_in_HSE06_MHz": -307, "VASP's_error_percent": {"HSE06": 6, "r²SCAN": 34, "PBEsol": 7}}}}, "¹⁷O": {"I": "5/2", "γ/2π_MHz/T": -5.774, "Q_barn": -0.0256, "natural_abundance_percent": 0.038, "tests_on_radicals": {"with s-like spin": {"all_electron_a_in_HSE06_MHz": -275, "VASP's_error_percent": {"HSE06": 3, "r²SCAN": 15, "PBEsol": 6}}, "with pure p spin": {"all_electron_a_in_HSE06_MHz": -58.8, "VASP's_error_percent": {"HSE06": 5, "r²SCAN": 69, "PBEsol": 19}}, "VASP's_error_in_b_in_HSE06_percent": 2}}, "⁴⁷Ti": {"I": "5/2", "γ/2π_MHz/T": -2.404, "Q_barn": 0.302, "natural_abundance_percent": 7.44, "tests_on_radicals": {"with pure d spin": {"all_electron_a_in_HSE06_MHz": 54.8, "VASP's_error_percent": {"HSE06": 21, "r²SCAN": -7}}, "with s-like spin": {"all_electron_a_in_HSE06_MHz": -40.1, "VASP's_error_percent": {"HSE06": -18, "r²SCAN": 28, "PBEsol": -20}}, "VASP's_error_in_b_in_HSE06_percent": 6}}}, "about_the_shells": "No symmetry was imposed on the runs. The approximate point group has those of the crystal's operations that keep the nearby atoms within 0.07 Å (0.2 Å in a flexible network, if its bonds match), and the main spins and their couplings within 15%, in HSE06 or on a mesh if one was run. Spins and tensors are averaged over it, since the supercell and its k-point often have less symmetry than the defect. Where they split like nuclei by more than that, the group found is too low. A shell is the nuclei of one element that lie about as far from the defect's middle and whose principal values match within about 5% of the largest, by symmetry or by chance. Its values are their mean, and its place, neighbours and axis are those of one of them. Only the defect's own atoms, those with the most spin and the most strongly coupled are given, and none that lies nearly as close to the defect's image in the next cell. The values are for one frozen structure, whose spin can be gathered on fewer atoms than ESR finds. A real centre that hops or tunnels between like distortions shows their average, and one on another of the host's sites may differ.", "approximate_point_group": "C1", "shells": [{"nucleus": "⁵⁹Co", "count": 1, "role": "the defect's own and the one with the most spin in HSE06", "place_Å": "0.00 0.00 0.00", "neighbours": "6 O at 1.76 to 1.93 Å", "spin_on_each_atom": {"HSE06": 0.961, "DD-PBE0": 1.02, "r²SCAN": 1.077, "PBEsol": 1.125}, "spin_in_its_sphere_in_HSE06": {"s": -0.004, "p": -0.004, "d": 0.936}, "isotropic_a_MHz": {"HSE06": -75.0, "DD-PBE0": -76.0, "r²SCAN": -78.8, "PBEsol": -74.5}, "core's_part_of_a_in_HSE06_MHz": -80.8, "axial_b_MHz": {"HSE06": -46.6, "DD-PBE0": -36.3, "r²SCAN": -28.1, "PBEsol": -21.3}, "principal_values_in_HSE06_MHz": [-168, -52.9, -3.83], "axis_of_b_in_HSE06": "0.00 1.00 0.06", "quadrupole_coupling_eQVzz/h_MHz": {"HSE06": -117, "DD-PBE0": -87.2, "r²SCAN": -69.0, "PBEsol": -44.9}, "η_in_HSE06": 0.74}, {"nucleus": "¹⁷O", "count": 1, "place_Å": "0.01 1.83 -0.11", "from_the_nearest_atom_with_the_most_spin_Å": 1.83, "neighbours": "1 Co at 1.83 Å and 2 Ti at 2.16 to 2.32 Å", "spin_on_each_atom": {"HSE06": 0.861, "DD-PBE0": 0.79, "r²SCAN": 0.736, "PBEsol": 0.604}, "spin_in_its_sphere_in_HSE06": {"s": 0.014, "p": 0.693}, "isotropic_a_MHz": {"HSE06": -20.7, "DD-PBE0": -17.1, "r²SCAN": -32.5, "PBEsol": -9.32}, "core's_part_of_a_in_HSE06_MHz": 37.0, "axial_b_MHz": {"HSE06": -43.0, "DD-PBE0": -40.1, "r²SCAN": -37.9, "PBEsol": -30.3}, "principal_values_in_HSE06_MHz": [-107, 23.2, 21.4], "axis_of_b_in_HSE06": "1.00 -0.01 0.00", "quadrupole_coupling_eQVzz/h_MHz": {"HSE06": -12.5, "DD-PBE0": -10.9, "r²SCAN": -9.76, "PBEsol": -6.42}, "η_in_HSE06": 0.8}, {"nucleus": "¹⁷O", "count": 1, "place_Å": "1.78 0.00 0.18", "from_the_nearest_atom_with_the_most_spin_Å": 1.78, "neighbours": "1 Co at 1.78 Å and 2 Ti at 2.20 to 2.38 Å", "spin_on_each_atom": {"HSE06": 0.9, "DD-PBE0": 0.823, "r²SCAN": 0.763, "PBEsol": 0.67}, "spin_in_its_sphere_in_HSE06": {"s": 0.014, "p": 0.729}, "isotropic_a_MHz": {"HSE06": -21.6, "DD-PBE0": -17.2, "r²SCAN": -31.4, "PBEsol": -9.14}, "core's_part_of_a_in_HSE06_MHz": 39.4, "axial_b_MHz": {"HSE06": -40.6, "DD-PBE0": -36.3, "r²SCAN": -32.0, "PBEsol": -24.4}, "principal_values_in_HSE06_MHz": [-103, 23.3, 14.7], "axis_of_b_in_HSE06": "-0.02 1.00 0.01", "quadrupole_coupling_eQVzz/h_MHz": {"HSE06": -11.5, "DD-PBE0": -9.36, "r²SCAN": -7.41, "PBEsol": -4.24}, "η_in_HSE06": 0.89}, {"nucleus": "¹⁷O", "count": 1, "place_Å": "-0.06 0.08 -1.76", "from_the_nearest_atom_with_the_most_spin_Å": 1.76, "neighbours": "1 Co at 1.76 Å and 2 Ti at 2.02 to 2.08 Å", "spin_on_each_atom": {"HSE06": 0.212, "DD-PBE0": 0.243, "r²SCAN": 0.228, "PBEsol": 0.215}, "spin_in_its_sphere_in_HSE06": {"s": 0.004, "p": 0.181}, "isotropic_a_MHz": {"HSE06": -7.01, "DD-PBE0": -6.44, "r²SCAN": -9.96, "PBEsol": -3.78}, "core's_part_of_a_in_HSE06_MHz": 10.2, "axial_b_MHz": {"HSE06": -13.7, "DD-PBE0": -14.9, "r²SCAN": -13.8, "PBEsol": -12.3}, "principal_values_in_HSE06_MHz": [-34.5, 8.35, 5.07], "axis_of_b_in_HSE06": "1.00 0.00 0.00", "quadrupole_coupling_eQVzz/h_MHz": {"HSE06": -4.19, "DD-PBE0": -3.78, "r²SCAN": -3.94, "PBEsol": -4.02}, "η_in_HSE06": 0.36}, {"nucleus": "¹⁷O", "count": 1, "place_Å": "-1.80 0.02 0.43", "from_the_nearest_atom_with_the_most_spin_Å": 1.85, "neighbours": "1 Co at 1.85 Å and 2 Ti at 1.97 Å", "spin_on_each_atom": {"HSE06": 0.021, "DD-PBE0": 0.038, "r²SCAN": 0.066, "PBEsol": 0.091}, "spin_in_its_sphere_in_HSE06": {"s": 0.001, "p": 0.016}, "isotropic_a_MHz": {"HSE06": -2.0, "DD-PBE0": -2.28, "r²SCAN": -4.01, "PBEsol": -2.51}, "core's_part_of_a_in_HSE06_MHz": 0.96, "axial_b_MHz": {"HSE06": 2.53, "DD-PBE0": 2.56, "r²SCAN": 2.84, "PBEsol": 3.18}, "principal_values_in_HSE06_MHz": [-6.17, 3.06, -2.89], "axis_of_b_in_HSE06": "-0.65 0.28 0.71", "quadrupole_coupling_eQVzz/h_MHz": {"HSE06": -6.5, "DD-PBE0": -6.29, "r²SCAN": -5.82, "PBEsol": -5.22}, "η_in_HSE06": 0.33}, {"nucleus": "¹⁷O", "count": 2, "place_Å": "-1.85 3.75 0.48", "from_the_nearest_atom_with_the_most_spin_Å": 4.21, "neighbours": "3 Ti at 1.91 to 2.00 Å", "spin_on_each_atom": {"HSE06": 0.029, "DD-PBE0": 0.032, "r²SCAN": 0.035, "PBEsol": 0.042}, "spin_in_its_sphere_in_HSE06": {"s": 0.001, "p": 0.026}, "isotropic_a_MHz": {"HSE06": -2.34, "DD-PBE0": -2.11, "r²SCAN": -2.74, "PBEsol": -1.66}, "core's_part_of_a_in_HSE06_MHz": 1.43, "axial_b_MHz": {"HSE06": -1.84, "DD-PBE0": -1.95, "r²SCAN": -2.07, "PBEsol": -2.26}, "principal_values_in_HSE06_MHz": [-6.01, -0.52, -0.48], "axis_of_b_in_HSE06": "-0.43 0.88 0.22", "quadrupole_coupling_eQVzz/h_MHz": {"HSE06": -1.16, "DD-PBE0": -1.08, "r²SCAN": -0.95, "PBEsol": -0.9}, "η_in_HSE06": 0.92}, {"nucleus": "¹⁷O", "count": 1, "place_Å": "3.74 -1.85 -0.35", "from_the_nearest_atom_with_the_most_spin_Å": 4.19, "neighbours": "3 Ti at 1.91 to 2.00 Å", "spin_on_each_atom": {"HSE06": 0.028, "DD-PBE0": 0.03, "r²SCAN": 0.033, "PBEsol": 0.038}, "spin_in_its_sphere_in_HSE06": {"s": 0.001, "p": 0.025}, "isotropic_a_MHz": {"HSE06": -2.15, "DD-PBE0": -1.92, "r²SCAN": -2.5, "PBEsol": -1.39}, "core's_part_of_a_in_HSE06_MHz": 1.36, "axial_b_MHz": {"HSE06": -1.74, "DD-PBE0": -1.83, "r²SCAN": -1.96, "PBEsol": -2.06}, "principal_values_in_HSE06_MHz": [-5.63, -0.43, -0.4], "axis_of_b_in_HSE06": "0.89 -0.42 -0.19", "quadrupole_coupling_eQVzz/h_MHz": {"HSE06": -1.18, "DD-PBE0": -1.09, "r²SCAN": -0.96, "PBEsol": -0.89}, "η_in_HSE06": 0.78}, {"nucleus": "⁴⁷Ti", "count": 1, "place_Å": "0.01 1.98 -2.43", "from_the_nearest_atom_with_the_most_spin_Å": 3.13, "neighbours": "6 O at 1.86 to 2.32 Å", "spin_on_each_atom": {"HSE06": -0.015, "DD-PBE0": -0.015, "r²SCAN": -0.017, "PBEsol": -0.012}, "spin_in_its_sphere_in_HSE06": {"s": -0.001, "p": -0.002, "d": -0.013}, "isotropic_a_MHz": {"HSE06": 0.98, "DD-PBE0": 0.97, "r²SCAN": 1.43, "PBEsol": 0.82}, "core's_part_of_a_in_HSE06_MHz": -0.25, "axial_b_MHz": {"HSE06": -0.08, "DD-PBE0": -0.08, "r²SCAN": -0.08, "PBEsol": -0.09}, "principal_values_in_HSE06_MHz": [1.1, 1.03, 0.82], "axis_of_b_in_HSE06": "0.17 -0.58 0.80", "quadrupole_coupling_eQVzz/h_MHz": {"HSE06": 29.9, "DD-PBE0": 28.3, "r²SCAN": 28.1, "PBEsol": 24.4}, "η_in_HSE06": 0.58}], "agreement_between_methods": {"about": "Each is against HSE06. The overlap is 1 − Σ|s − s′|/Σ(|s| + |s′|) over all atoms, and is 1 where their spins are the same. The counts and the mean are over the shells above that have a principal value of 5 MHz or more in HSE06, and the mean is of the changes' sizes, in the principal value whose axis lies nearest to that of HSE06's largest.", "DD-PBE0": {"overlap_of_the_atoms'_spins": 0.95, "shells_with_the_same_sign_of_a": "7 of 7", "same_strongest_shell": true, "mean_change_in_the_largest_principal_value_percent": 6}, "r²SCAN": {"overlap_of_the_atoms'_spins": 0.92, "shells_with_the_same_sign_of_a": "7 of 7", "same_strongest_shell": true, "mean_change_in_the_largest_principal_value_percent": 13}, "PBEsol": {"overlap_of_the_atoms'_spins": 0.85, "shells_with_the_same_sign_of_a": "7 of 7", "same_strongest_shell": true, "mean_change_in_the_largest_principal_value_percent": 24}}, "host_crystal": {"space_group": "I4_1/amd", "primitive_cell_Å": ["-3.7775 0.0000 0.0000", "0.0000 -3.7775 0.0000", "1.8888 1.8888 4.7904"], "supercell_matrix": [[2, -1, 2], [1, -2, -2], [4, 1, 1]], "nearest_image_Å": 12.8}, "run_times": ["a rough start in PBEsol or PBEsol+U, an HSE06 relaxation, and the couplings in HSE06 and then in the three other methods, in VASP (162 atoms): 17,550 s on 16 vCPUs (AMD EPYC).", "a rough start in PBEsol or PBEsol+U and an HSE06 relaxation of the other state, in VASP (162 atoms): 18,720 s on 16 vCPUs (AMD EPYC)."]}